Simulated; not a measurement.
{"formula": "AgNiCo3O8", "space_group": "C2/m", "property": "dielectric response", "method": {"name": "PBEsol+U (U = 3.32 eV on Co and 6.2 eV on Ni) perturbation theory, at 0 K", "program": "dft", "known_error": "In our tests of PBEsol on magnetic insulators, nearly all with a U, the electronic permittivity was typically 17% above the measured one (17 crystals, whose mean errors ran from 5 to 40%), and the static one typically 15% off, mostly too high, and at worst by about 43% (19, many measured at room temperature)."}, "notes": ["The remaining notes are on the crystal's structure and ground state.", "In our tests on oxides, the gap in r²SCAN with a U missed measured ones by 0.5 eV on average, and was about as often too wide as too narrow.", "r²SCAN+U can choose the wrong magnetic order, or give one to a crystal that really has none.", "With a U, an order of the d orbitals can distort a crystal far more than it really does."], "values": {"static_permittivity": null, "electronic_permittivity": null, "ionic_permittivity": null, "refractive_index": null, "principal_refractive_indices": null, "birefringence": null, "reflectance_below_the_gap": null, "electronic_polarisability_Å3_per_formula_unit": null, "static_permittivity_tensor": null, "electronic_permittivity_tensor": null, "born_charges_e": null, "infrared_active_frequencies_cm-1": null, "permittivity_that_each_adds": null, "other_optical_frequencies_cm-1": null, "highest_polar_longitudinal_frequency_cm-1": null}, "structure": {"cell": {"a": 9.817, "b": 5.621, "c": 5.834, "beta": 112.4}, "sites": [["Ag", "2a", 0, 0, 0], ["Ni", "2d", 0, 0.5, 0.5], ["Co", "2c", 0, 0, 0.5], ["Co", "4f", 0.25, 0.25, 0.5], ["O", "4i", 0.207, 0, 0.6735], ["O", "4i", 0.2951, 0, 0.3291], ["O", "8j", 0.0451, 0.2398, 0.3141]], "relaxed_in": "r²SCAN+U (U = 2.4 eV on Ni and 2.3 eV on Co)", "starting_structure": "a calculated one, made by putting other elements into a structure from the Materials Project or the Crystallography Open Database and relaxing it with the learned potential PET-OMat"}, "ground_state": {"method": "r²SCAN+U", "program": "dft", "energy_above_hull_meV_per_atom": 108, "magnetic_order": "antiferromagnetic"}, "notes_on_the_results": {"notes": ["No permittivity is given. In r²SCAN+U the gap is under 0.3 eV, so the crystal was relaxed again in PBEsol+U, with a U of 3.32 eV on Co and 6.2 eV on Ni. These results are for that crystal, and the structure that is given is the one from which it began. The new cell is 1.6% smaller. In PBEsol+U the crystal has no gap, so it screens a steady field completely.", "The remaining notes are on the crystal's structure and ground state.", "The crystal's relaxation began in space group R-3m with 13 atoms in the primitive cell, and didn't keep that symmetry."]}, "run_times": {"this_property": ["PBEsol+U single point, 6 runs (26 atoms, 32 k-points, spin-polarised): 18 to 50 s each on 4 vCPUs, summing to 3.1 min.", "PBEsol+U single point (26 atoms, 324 k-points, spin-polarised): 47 s on 16 vCPUs (AMD EPYC).", "PBEsol+U search for the lowest filling of the orbitals (26 atoms, 15 k-points, spin-polarised, light settings): 2.2 min on 4 vCPUs (AMD EPYC).", "PBEsol+U relaxation (26 atoms, 144 k-points, spin-polarised, 7 steps): 67 s on 16 vCPUs (Intel Xeon).", "PBEsol+U single point with band energies, 2 runs (26 atoms, 324 k-points, spin-polarised): 39 s (bands at 10 k-points) and 76 s (bands at 219 k-points) on 16 vCPUs (AMD EPYC).", "Together these used 82 vCPU-minutes."]}}